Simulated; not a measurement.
{"formula": "Mg6Ag5Zn", "space_group": "P2/m", "property": "electric field gradients and quadrupole couplings", "method": {"name": "r²SCAN", "program": "dft", "known_error": "In our tests on 74 crystals, 83 quadrupole couplings of various elements lay typically 10% from the measured ones, and within 25% four times in five, though small ones can be far off."}, "caution": "Some of these results are doubtful; see the notes after them.", "structure": {"cell": {"a": 4.665, "b": 6.584, "c": 7.368, "beta": 108.25}, "sites": [["Mg", "2i", 0, 0.2521, 0], ["Mg", "4o", 0.3336, 0.2508, 0.6672], ["Ag", "1d", 0.5, 0, 0], ["Ag", "2m", 0.1659, 0, 0.3321], ["Ag", "2n", 0.1671, 0.5, 0.3344], ["Zn", "1e", 0.5, 0.5, 0]], "relaxed_in": "r²SCAN", "starting_structure": "a calculated one from the Alexandria database"}, "values": {"sites": null}, "ground_state": {"method": "r²SCAN", "program": "dft", "energy_above_hull_meV_per_atom": 9, "magnetic_order": "none"}, "notes_on_the_results": {"notes": ["The gradients are for atoms at rest. Vzz is the tensor's principal value of largest size, in 10²¹ V/m², and η its asymmetry. C_Q is the size of eQVzz/h, for ⁶⁷Zn, which has spin 5/2 and Q = +122 mb (Stone, IAEA, INDC(NDS)-0833, 2021). A site's number counts its element's sites in the structure's order. None is given as a value, since a gradient at Zn didn't settle.", "The gradient at Zn didn't settle, since its Vzz of about −0.16 changes by 0.25 on a coarser mesh of k-points.", "Vzz at other sites: Mg1 −0.19, Mg2 +0.17, Ag1 +0.49, Ag2 −0.24, Ag3 +0.15. Vzz at Ag is unsure, since it changes much with the k-points.", "At another element's site that isn't called unsure, a coarser mesh of k-points may change the gradient by up to a quarter, or by 0.04 × 10²¹ V/m² where it is small.", "The remaining notes are on the crystal's structure and ground state.", "The crystal's structure is within 0.1 Å of space group Cmmm."]}, "run_times": {"this_property": ["r²SCAN single point with electric field gradients, 2 runs (12 atoms): 14 s (400 k-points) and 26 s (900 k-points) on 16 vCPUs (AMD EPYC)."]}}